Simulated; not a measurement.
{"formula": "CsTi3Bi5", "space_group": "P6/mmm", "property": "relaxed structure and ground state", "method": {"name": "MS2", "program": "VASP 6.6.1", "in_general": "The crystal is relaxed with density functional theory in VASP, a plane-wave PAW code, using MS2, a meta-GGA functional, with spin. DFT starts from a learned potential's guess (PET-MAD or PET-OMat) where that lies near the starting structure, and from the starting structure too where the guess goes far. A few collinear magnetic orders are tried wherever a moment survives, and the relaxation keeps the starting symmetry unless such an order lowers it. All this is at 0 K, for perfectly ordered crystals, without zero-point energy, spin–orbit coupling, a Hubbard U or long-range dispersion forces. VASP gives the energies, forces and stresses, and our own optimiser moves the atoms and the cell, with the stress corrected for the finite cutoff. In our tests, runs on one structure settled in states up to 0.17 eV per atom apart, and volumes were up to 8% too small."}, "values": {"volume_Å3_per_atom": 30.69, "density_g_per_cm3": 7.94, "formation_energy_eV_per_atom": -0.356, "band_gap_eV": 0.0, "magnetic_order": "none"}, "structure": {"cell": {"a": 5.757, "c": 9.623}, "sites": [["Cs", "1a", 0, 0, 0], ["Ti", "3g", 0.5, 0, 0.5], ["Bi", "1b", 0, 0, 0.5], ["Bi", "4h", "1/3", "2/3", 0.2482]], "relaxed_in": "MS2", "starting_structure": "a calculated one from the Open Quantum Materials Database", "before_relaxation": {"space_group": "P6/mmm", "cell": {"a": 5.799, "c": 9.372}, "sites": [["Cs", "1a", 0, 0, 0], ["Ti", "3g", 0.5, 0, 0.5], ["Bi", "1b", 0, 0, 0.5], ["Bi", "4h", "1/3", "2/3", 0.2387]]}}, "notes_on_the_results": {"notes": ["Relaxed CsTi₃Bi₅: space group P6/mmm, 9 atoms in the primitive cell, 30.69 Å³ per atom, 7.94 g/cm³", "Neighbours: Cs has 14 Bi (12 at 4.09 and 2 at 4.81 Å). Ti has 4 Ti at 2.88 Å and 6 Bi (2 at 2.88 and 4 at 2.94 Å). Bi1 has 6 Ti at 2.88 Å, 12 Bi at 4.11 Å and 2 Cs at 4.81 Å. Bi2 has 3 Ti at 2.94 Å, 3 Bi at 3.32 Å and 3 Cs at 4.09 Å.", "Formation energy: −0.356 eV per atom, from bcc Cs (space group Im-3m), hcp Ti (space group P6_3/mmc) and rhombohedral Bi (space group R-3m).", "Magnetism: no moments. No lower state came from starting with parallel spins.", "Band gap (MS2): none, so it is a metal. The density of states at the Fermi level, averaged over about 0.1 eV, is 0.61 per eV per atom."]}, "run_times": {"this_calculation": ["The learned potential PET-MAD, first guess at the structure, which DFT may not use (9 atoms): 19 s on 4 vCPUs (AMD EPYC).", "VASP, MS2 single point, 4 runs (9 atoms): from 4.3 min (144 k-points, light settings) to 8.8 min (144 k-points, spin-polarised, light settings) on 4 vCPUs, summing to 26 min.", "The learned potential PET-OMat, finite-difference Hessian to precondition DFT's relaxation, 2 runs (9 atoms): 7 s each on 4 vCPUs.", "VASP, MS2 relaxation, 2 runs (9 atoms): 4.0 min (75 k-points, 4 steps) and 16 min (196 k-points, 3 steps) on 16 vCPUs (AMD EPYC).", "VASP, MS2 single point with band energies (9 atoms, 196 k-points, bands at 60 k-points): 8.5 min on 16 vCPUs (Intel Xeon).", "Together these used 9.4 vCPU-hours."]}}